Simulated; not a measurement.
{"formula": "CoF2", "space_group": "Fm-3m", "property": "effective masses", "method": {"name": "r²SCAN+U without spin–orbit coupling or phonons, as the bare bands' conductivity masses, averaged over each edge's carriers at 300 K", "program": "The DFT code and BoltzTraP2 26.3.1"}, "notes": ["The distance to the next band is the least at one k-point, among the states within 0.1 eV of the edge.", "The masses are averaged over magnetic domains.", "The moments are held in their order, which a real crystal may have lost at 300 K. Another order, even of nearly the same energy, can halve or double a heavy mass.", "The magnetic cell is 4 times as large as the crystal's primitive cell. That folds the bands, so the next band can be the same one, brought from another wavevector.", "These masses can depend strongly on the U, and with the same U two codes differed by a quarter in one of our tests. Real carriers in such a crystal may hop as small polarons, which are left out.", "The remaining notes are on the crystal's structure and ground state.", "In our tests on five chlorides and bromides, the gap in r²SCAN with a U was up to 1.5 eV too narrow. We have tested no fluoride, whose gap may be several eV too narrow.", "r²SCAN+U can choose the wrong magnetic order, or give one to a crystal that really has none."], "caution": "Some of these results are doubtful; see the notes after them.", "structure": {"cell": {"a": 4.982}, "sites": [["Co", "4a", 0, 0, 0], ["F", "8c", 0.25, 0.25, 0.25]], "relaxed_in": "r²SCAN+U (U = 2.3 eV on Co)", "starting_structure": "a calculated one from the Materials Cloud three-dimensional crystals database, as copied in the data set Massive Atomic Diversity"}, "values": {"electron_mass_mₑ": 7.9, "electron_density_of_states_mass_mₑ": 5.6, "effective_density_of_conduction_states_at_300_K_per_cm3": 3.3e+20, "distance_to_the_next_conduction_band_of_its_spin_eV": 0.02, "hole_mass_mₑ": 9.1, "hole_density_of_states_mass_mₑ": 18, "effective_density_of_valence_states_at_300_K_per_cm3": 2e+21, "distance_to_the_next_valence_band_of_its_spin_eV": 0.0}, "ground_state": {"method": "r²SCAN+U", "program": "dft", "energy_above_hull_meV_per_atom": 36, "magnetic_order": "antiferromagnetic"}, "notes_on_the_results": {"notes": ["Two bands of one spin meet at the valence top.", "The remaining notes are on the crystal's structure and ground state.", "The crystal lies 36 meV per atom above another structure of this formula, a measured one (COD 2103614) in space group P4_2/mnm."], "on_the_method": {"known_error": "We have no test on magnets or on bands as narrow as its electrons' and holes', whose masses depend strongly on the functional and the U, and whose real carriers often hop as small polarons."}}, "run_times": {"this_property": ["r²SCAN+U single point with band energies, 6 runs (12 atoms, 432 k-points, spin-polarised): from 5 s (bands at 50 k-points) to 22 s (bands at 320 k-points) on 16 vCPUs (AMD EPYC), summing to 73 s.", "BoltzTraP2, band interpolation and Boltzmann transport (12 atoms, 20 bands, 307 irreducible k-points): 29 s on 4 vCPUs (Intel Xeon).", "Together these used 21 vCPU-minutes."]}}